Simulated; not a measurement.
{"material": "monolayer TiS₃ on HfN(100)", "family": "contacts to monolayer semiconductors", "design": {"channel": "TiS3", "contact": "HfN", "face": null}, "system": "monolayer TiS₃ on HfN(100)", "channel": "TiS₃", "contact": "HfN", "contact_structure": "rock salt", "contact_face": "(100)", "method": "One unstrained sheet on a slab of the contact, relaxed in r²SCAN+rVV10 by our DFT code, with 0.1 eV of Gaussian smearing, from a structure that the learned potential PET-MAD had chosen and relaxed. The free sheet's HSE06 band edges, with spin–orbit shifts from r²SCAN in VASP, are placed by the electrostatic potential at the sheet's innermost atoms. The values are the cells' weighted mean.", "check_against_measurements": {"summary": "Against published spectra of 18 monolayers on clean conductors (such as those of Bruix et al.), hole barriers were 0.20 eV off (root mean square, and 0.64 at worst), and the change from one channel to another 0.13 eV off, while three monolayer transistors' electron barriers (Xing et al. and Liu et al.) were 0.16 to 0.63 eV under the calculated ones. The change from one contact to another is much less sure: in those spectra it was 0.23 eV off, no better than predicting no change (0.20), and in devices, mostly of thicker flakes that were calculated as one sheet, it was 0.34 eV off against 0.42, a gain that rests on one laboratory's series, with only 5 of 14 large calculated changes measured at half their size or more. One more measured contact gave no result, as its relaxation didn't settle. A later comparison, with one spectrum each of MoSSe, WSSe, PtTe₂, phosphorene, arsenene and PbI₂ (such as that of Sakano et al.), was worse: their hole barriers were 0.38 eV off (0.73 for phosphorene), and a change of channel 0.41 eV, against 0.73 for predicting none. Beyond those, only the dichalcogenides of Mo and W, PtSe₂, InSe and GaSe were compared. The other properties, the metallic compounds and most of the other contacts weren't.", "properties": {"electron barrier": {"bar": "missed, with an error of 0.23 eV in a change of contact in spectra, against 0.20 for predicting no change, though it met the bar in devices and, over all the spectra, for a change of channel", "least_change_taken_as_resolved": "0.45 eV"}, "hole barrier": {"bar": "missed, with an error of 0.23 eV in a change of contact in spectra, against 0.20 for predicting no change, though it met the bar in devices and, over all the spectra, for a change of channel", "least_change_taken_as_resolved": "0.45 eV"}}, "failed": {"a barrier's change between two contacts, against spectra": "an error in a change of 0.23 eV, against a bar of 0.40 and 0.20 for predicting no change, though it beat that against devices"}}, "limits": "This is an ideal, clean and static contact to an undoped sheet, unlike a metal that is evaporated straight onto one. The free sheet's edges are moved rigidly, which leaves out the contact's screening of the gap and the mixing of their states. Barriers read from transistors can be far lower. Only pure Fe, Co and Ni have spin, and no charge density wave is looked for, though a contact's free top layer can relax into one. The sheet can shift one thin slab's work function by up to about 0.3 eV.", "caution": "Some of these results are doubtful; see the notes after them.", "definitions": "The electron barrier is the sheet's conduction edge less the Fermi level, and the hole barrier the Fermi level less its valence edge. The spacing is between the two facing planes of atoms. The work of separation parts the two without letting either relax.", "free_sheet": {"structure": "ZrSe₃ type", "lattice_A": [3.401, 5.006], "ionisation_energy_eV": 5.817, "electron_affinity_eV": 4.702}, "values": {"electron_barrier_eV": 0.098, "hole_barrier_eV": 1.018, "work_function_of_slab_underside_eV": 2.235, "vacuum_level_change_on_adding_sheet_eV": 2.702, "rigid_work_of_separation_J_per_m2": 4.287, "spacing_between_outer_planes_A": 2.519}, "cells": [{"contact_thickness": "4 planes", "contact_strains": [0.0107, -0.0083], "area_A2": 102.15, "weight": 0.5, "values": {"electron_barrier_eV": 0.083, "hole_barrier_eV": 1.033, "work_function_of_slab_underside_eV": 2.208, "vacuum_level_change_on_adding_sheet_eV": 2.719, "rigid_work_of_separation_J_per_m2": 4.355, "spacing_between_outer_planes_A": 2.517}, "largest_force_eV_per_A": 0.011, "structure_from_learned_potential": {"cell_A": [[0.0, 10.012, 0.0], [-10.203, 0.0, 0.0], [0.0, 0.0, 29.323]], "symbols": ["Ti", "Ti", "S", "S", "S", "S", "S", "S", "Ti", "Ti", "S", "S", "S", "S", "S", "S", "Ti", "Ti", "S", "S", "S", "S", "S", "S", "Ti", "Ti", "S", "S", "S", "S", "S", "S", "Ti", "Ti", "S", "S", "S", "S", "S", "S", "Ti", "Ti", "S", "S", "S", "S", "S", "S", "Hf", "Hf", "Hf", "Hf", "Hf", "Hf", "Hf", "Hf", "Hf", "Hf", "N", "N", "N", "N", "N", "N", "N", "N", "N", "N", "Hf", "Hf", "Hf", "Hf", "Hf", "Hf", "Hf", "Hf", "Hf", "Hf", "N", "N", "N", "N", "N", "N", "N", "N", "N", "N", "Hf", "Hf", "Hf", "Hf", "Hf", "Hf", "Hf", "Hf", "Hf", "Hf", "N", "N", "N", "N", "N", "N", "N", "N", "N", "N", "Hf", "Hf", "Hf", "Hf", "Hf", "Hf", "Hf", "Hf", "Hf", "Hf", "N", "N", "N", "N", "N", "N", "N", "N", "N", "N"], "positions_A": [[-7.488, 8.539, 20.74], [-5.798, 10.883, 18.102], [-7.17, 9.732, 16.462], [-5.779, 9.456, 22.277], [-7.498, 12.086, 16.569], [-5.864, 12.47, 22.275], [-7.454, 10.947, 19.883], [-5.789, 8.483, 18.976], [-7.563, 13.424, 20.733], [-5.865, 15.614, 18.022], [-7.725, 14.309, 16.446], [-5.879, 14.508, 22.169], [-5.774, 16.977, 16.149], [-5.789, 17.428, 22.169], [-7.641, 15.85, 19.604], [-5.859, 13.313, 18.988], [-4.087, 8.513, 20.737], [-2.406, 10.898, 18.184], [-3.793, 9.77, 16.562], [-2.394, 9.462, 22.292], [-4.107, 11.914, 16.525], [-2.453, 12.454, 22.26], [-4.11, 10.933, 19.884], [-2.364, 8.525, 19.018], [-4.162, 13.422, 20.748], [-2.538, 15.64, 17.899], [-4.298, 14.464, 16.576], [-2.465, 14.493, 22.174], [-2.443, 17.286, 16.209], [-2.376, 17.436, 22.164], [-4.167, 15.895, 19.666], [-2.474, 13.315, 18.974], [-0.673, 8.558, 20.754], [1.079, 10.906, 18.13], [-0.362, 9.772, 16.469], [1.027, 9.469, 22.323], [-0.739, 11.85, 16.557], [0.943, 12.458, 22.261], [-0.675, 10.943, 19.876], [1.031, 8.593, 19.041], [-0.766, 13.412, 20.724], [0.844, 15.443, 17.921], [-1.041, 14.534, 16.345], [0.922, 14.495, 22.157], [1.032, 17.074, 16.366], [1.02, 17.443, 22.152], [-0.798, 15.865, 19.583], [0.925, 13.247, 18.968], [-3.057, 8.928, 14.183], [-1.986, 5.946, 14.149], [-1.001, 2.993, 14.155], [-0.025, -0.001, 13.886], [-6.156, 8.053, 13.991], [-5.134, 5.118, 14.257], [-4.083, 2.013, 13.887], [-9.178, 7.016, 13.945], [-8.142, 4.025, 13.897], [-7.168, 1.017, 14.185], [-9.184, 2.006, 13.837], [-8.188, 9.018, 13.777], [-7.172, 6.005, 13.732], [-6.098, 3.029, 13.83], [-2.063, 0.981, 13.813], [-1.003, 8.017, 13.753], [-10.148, 5.001, 13.746], [-5.119, 0.002, 13.803], [-4.071, 7.0, 13.72], [-3.042, 3.993, 13.806], [-2.041, 1.001, 11.592], [-1.02, 8.01, 11.592], [-10.203, 5.006, 11.592], [-9.183, 2.002, 11.592], [-5.102, 0.0, 11.592], [-4.081, 7.008, 11.592], [-3.061, 4.005, 11.592], [-8.162, 9.011, 11.592], [-7.142, 6.007, 11.592], [-6.122, 3.004, 11.592], [-8.162, 4.005, 11.709], [-7.142, 1.001, 11.709], [-6.122, 8.01, 11.709], [-5.102, 5.006, 11.709], [-1.02, 3.004, 11.709], [-10.203, 0.0, 11.709], [-9.183, 7.008, 11.709], [-4.081, 2.002, 11.709], [-3.061, 9.011, 11.709], [-2.041, 6.007, 11.709], [-1.02, 3.004, 9.366], [-10.203, 0.0, 9.366], [-9.183, 7.008, 9.366], [-8.162, 4.005, 9.366], [-4.081, 2.002, 9.366], [-3.061, 9.011, 9.366], [-2.041, 6.007, 9.366], [-7.142, 1.001, 9.366], [-6.122, 8.01, 9.366], [-5.102, 5.006, 9.366], [-7.142, 6.007, 9.312], [-6.122, 3.004, 9.312], [-5.102, 0.0, 9.312], [-4.081, 7.008, 9.312], [0.0, 5.006, 9.312], [-9.183, 2.002, 9.312], [-8.162, 9.011, 9.312], [-3.061, 4.005, 9.312], [-2.041, 1.001, 9.312], [-1.02, 8.01, 9.312], [-10.203, 5.006, 7.192], [-9.183, 2.002, 7.192], [-8.162, 9.011, 7.192], [-7.142, 6.007, 7.192], [-3.061, 4.005, 7.192], [-2.041, 1.001, 7.192], [-1.02, 8.01, 7.192], [-6.122, 3.004, 7.192], [-5.102, 0.0, 7.192], [-4.081, 7.008, 7.192], [-6.122, 8.01, 7.0], [-5.102, 5.006, 7.0], [-4.081, 2.002, 7.0], [-3.061, 9.011, 7.0], [-9.183, 7.008, 7.0], [-8.162, 4.005, 7.0], [-7.142, 1.001, 7.0], [-2.041, 6.007, 7.0], [-1.02, 3.004, 7.0], [-10.203, 0.0, 7.0]]}, "structure_after_dft": {"cell_A": [[0.0, 10.012, 0.0], [-10.203, 0.0, 0.0], [0.0, 0.0, 29.323]], "symbols": ["Ti", "Ti", "S", "S", "S", "S", "S", "S", "Ti", "Ti", "S", "S", "S", "S", "S", "S", "Ti", "Ti", "S", "S", "S", "S", "S", "S", "Ti", "Ti", "S", "S", "S", "S", "S", "S", "Ti", "Ti", "S", "S", "S", "S", "S", "S", "Ti", "Ti", "S", "S", "S", "S", "S", "S", "Hf", "Hf", "Hf", "Hf", "Hf", "Hf", "Hf", "Hf", "Hf", "Hf", "N", "N", "N", "N", "N", "N", "N", "N", "N", "N", "Hf", "Hf", "Hf", "Hf", "Hf", "Hf", "Hf", "Hf", "Hf", "Hf", "N", "N", "N", "N", "N", "N", "N", "N", "N", "N", "Hf", "Hf", "Hf", "Hf", "Hf", "Hf", "Hf", "Hf", "Hf", "Hf", "N", "N", "N", "N", "N", "N", "N", "N", "N", "N", "Hf", "Hf", "Hf", "Hf", "Hf", "Hf", "Hf", "Hf", "Hf", "Hf", "N", "N", "N", "N", "N", "N", "N", "N", "N", "N"], "positions_A": [[-7.496, 8.432, 20.673], [-5.789, 10.906, 18.0], [-7.292, 9.732, 16.477], [-5.771, 9.382, 22.199], [-7.479, 12.174, 16.545], [-5.848, 12.382, 22.226], [-7.452, 10.894, 19.805], [-5.79, 8.387, 18.91], [-7.537, 13.371, 20.701], [-5.82, 15.704, 18.052], [-7.619, 14.374, 16.462], [-5.851, 14.422, 22.175], [-5.735, 17.005, 16.14], [-5.804, 17.356, 22.151], [-7.61, 15.846, 19.651], [-5.835, 13.321, 18.956], [-4.093, 8.393, 20.68], [-2.389, 10.883, 18.103], [-3.912, 9.814, 16.55], [-2.389, 9.4, 22.203], [-4.08, 12.02, 16.532], [-2.428, 12.367, 22.224], [-4.106, 10.872, 19.807], [-2.378, 8.419, 18.948], [-4.131, 13.36, 20.722], [-2.481, 15.742, 17.914], [-4.244, 14.524, 16.596], [-2.442, 14.408, 22.181], [-2.432, 17.309, 16.159], [-2.38, 17.373, 22.159], [-4.12, 15.875, 19.73], [-2.452, 13.317, 18.949], [-0.674, 8.446, 20.688], [1.11, 10.883, 18.022], [-0.534, 9.761, 16.495], [1.033, 9.392, 22.262], [-0.727, 11.892, 16.518], [0.965, 12.366, 22.196], [-0.664, 10.877, 19.798], [1.032, 8.534, 18.97], [-0.748, 13.356, 20.697], [0.836, 15.487, 17.938], [-0.987, 14.543, 16.391], [0.946, 14.406, 22.166], [1.03, 17.089, 16.348], [1.015, 17.369, 22.118], [-0.757, 15.877, 19.661], [0.941, 13.24, 18.923], [-3.058, 8.92, 14.182], [-1.98, 5.953, 14.141], [-1.0, 3.016, 14.137], [-0.023, -0.002, 13.921], [-6.167, 8.048, 13.991], [-5.125, 5.129, 14.263], [-4.085, 2.006, 13.909], [-9.182, 7.015, 13.946], [-8.136, 4.023, 13.93], [-7.178, 1.011, 14.201], [-9.183, 2.005, 13.816], [-8.196, 9.021, 13.763], [-7.168, 5.998, 13.728], [-6.092, 3.027, 13.813], [-2.069, 0.985, 13.803], [-1.0, 8.024, 13.743], [-10.148, 4.997, 13.745], [-5.136, 0.009, 13.799], [-4.077, 7.002, 13.71], [-3.038, 3.987, 13.81], [-2.041, 1.001, 11.593], [-1.02, 8.01, 11.593], [-10.203, 5.006, 11.593], [-9.183, 2.002, 11.593], [-5.102, 0.0, 11.593], [-4.081, 7.008, 11.593], [-3.061, 4.005, 11.593], [-8.162, 9.011, 11.593], [-7.142, 6.007, 11.593], [-6.122, 3.004, 11.593], [-8.162, 4.005, 11.737], [-7.142, 1.001, 11.737], [-6.122, 8.01, 11.737], [-5.102, 5.006, 11.737], [-1.02, 3.004, 11.737], [-10.203, 0.0, 11.737], [-9.183, 7.008, 11.737], [-4.081, 2.002, 11.737], [-3.061, 9.011, 11.737], [-2.041, 6.007, 11.737], [-1.02, 3.004, 9.406], [-10.203, 0.0, 9.406], [-9.183, 7.008, 9.406], [-8.162, 4.005, 9.406], [-4.081, 2.002, 9.406], [-3.061, 9.011, 9.406], [-2.041, 6.007, 9.406], [-7.142, 1.001, 9.406], [-6.122, 8.01, 9.406], [-5.102, 5.006, 9.406], [-7.142, 6.007, 9.317], [-6.122, 3.004, 9.317], [-5.102, 0.0, 9.317], [-4.081, 7.008, 9.317], [0.0, 5.006, 9.317], [-9.183, 2.002, 9.317], [-8.162, 9.011, 9.317], [-3.061, 4.005, 9.317], [-2.041, 1.001, 9.317], [-1.02, 8.01, 9.317], [-10.203, 5.006, 7.222], [-9.183, 2.002, 7.222], [-8.162, 9.011, 7.222], [-7.142, 6.007, 7.222], [-3.061, 4.005, 7.222], [-2.041, 1.001, 7.222], [-1.02, 8.01, 7.222], [-6.122, 3.004, 7.222], [-5.102, 0.0, 7.222], [-4.081, 7.008, 7.222], [-6.122, 8.01, 7.041], [-5.102, 5.006, 7.041], [-4.081, 2.002, 7.041], [-3.061, 9.011, 7.041], [-9.183, 7.008, 7.041], [-8.162, 4.005, 7.041], [-7.142, 1.001, 7.041], [-2.041, 6.007, 7.041], [-1.02, 3.004, 7.041], [-10.203, 0.0, 7.041]]}}, {"contact_thickness": "5 planes", "contact_strains": [0.0107, -0.0083], "area_A2": 102.15, "weight": 0.5, "values": {"electron_barrier_eV": 0.112, "hole_barrier_eV": 1.003, "work_function_of_slab_underside_eV": 2.263, "vacuum_level_change_on_adding_sheet_eV": 2.685, "rigid_work_of_separation_J_per_m2": 4.218, "spacing_between_outer_planes_A": 2.522}, "largest_force_eV_per_A": 0.013, "structure_from_learned_potential": {"cell_A": [[0.0, 10.012, 0.0], [-10.203, 0.0, 0.0], [0.0, 0.0, 31.591]], "symbols": ["Ti", "Ti", "S", "S", "S", "S", "S", "S", "Ti", "Ti", "S", "S", "S", "S", "S", "S", "Ti", "Ti", "S", "S", "S", "S", "S", "S", "Ti", "Ti", "S", "S", "S", "S", "S", "S", "Ti", "Ti", "S", "S", "S", "S", "S", "S", "Ti", "Ti", "S", "S", "S", "S", "S", "S", "Hf", "Hf", "Hf", "Hf", "Hf", "Hf", "Hf", "Hf", "Hf", "Hf", "N", "N", "N", "N", "N", "N", "N", "N", "N", "N", "Hf", "Hf", "Hf", "Hf", "Hf", "Hf", "Hf", "Hf", "Hf", "Hf", "N", "N", "N", "N", "N", "N", "N", "N", "N", "N", "Hf", "Hf", "Hf", "Hf", "Hf", "Hf", "Hf", "Hf", "Hf", "Hf", "N", "N", "N", "N", "N", "N", "N", "N", "N", "N", "Hf", "Hf", "Hf", "Hf", "Hf", "Hf", "Hf", "Hf", "Hf", "Hf", "N", "N", "N", "N", "N", "N", "N", "N", "N", "N", "Hf", "Hf", "Hf", "Hf", "Hf", "Hf", "Hf", "Hf", "Hf", "Hf", "N", "N", "N", "N", "N", "N", "N", "N", "N", "N"], "positions_A": [[-15.928, 5.611, 23.02], [-14.368, 8.124, 20.404], [-15.976, 6.916, 18.85], [-14.232, 6.582, 24.542], [-16.305, 9.295, 18.741], [-14.307, 9.562, 24.591], [-16.041, 8.092, 22.151], [-14.21, 5.784, 21.251], [-15.991, 10.512, 23.011], [-14.118, 13.597, 20.206], [-17.695, 12.062, 18.417], [-14.299, 11.6, 24.43], [-15.741, 14.732, 18.711], [-14.212, 14.555, 24.447], [-15.835, 13.189, 21.904], [-14.308, 10.447, 21.308], [-12.519, 5.625, 23.011], [-10.87, 8.126, 20.466], [-12.536, 7.161, 18.841], [-10.837, 6.584, 24.545], [-12.908, 9.237, 18.738], [-10.886, 9.569, 24.558], [-12.604, 8.094, 22.149], [-10.807, 5.705, 21.264], [-12.606, 10.486, 23.026], [-10.748, 13.359, 20.207], [-14.305, 11.977, 18.632], [-10.909, 11.608, 24.454], [-12.219, 14.487, 18.633], [-10.826, 14.556, 24.468], [-12.492, 13.173, 21.886], [-10.912, 10.53, 21.286], [-9.122, 5.612, 23.041], [-7.492, 8.142, 20.363], [-9.172, 7.071, 18.801], [-7.422, 6.564, 24.563], [-9.467, 9.229, 18.848], [-7.501, 9.58, 24.536], [-9.163, 8.107, 22.16], [-7.427, 5.696, 21.274], [-9.192, 10.546, 23.018], [-7.436, 13.357, 20.354], [-10.824, 11.734, 18.481], [-7.485, 11.62, 24.461], [-8.976, 14.538, 18.889], [-7.41, 14.538, 24.464], [-9.133, 13.138, 21.994], [-7.492, 10.594, 21.243], [-3.034, 9.009, 16.151], [-2.057, 6.018, 16.467], [-1.078, 3.067, 16.441], [-0.002, 0.086, 16.494], [-6.092, 7.995, 16.492], [-5.12, 4.988, 16.168], [-4.085, 1.992, 16.221], [-9.181, 7.002, 16.157], [-8.13, 3.895, 16.574], [-7.106, 0.962, 16.272], [-9.192, 2.015, 15.992], [-8.142, 9.012, 16.078], [-7.163, 5.983, 16.104], [-6.093, 3.009, 16.002], [-2.052, 0.998, 16.025], [-0.992, 8.033, 16.089], [-10.217, 5.016, 16.084], [-5.074, -0.01, 16.051], [-4.078, 7.007, 16.111], [-3.111, 4.012, 16.022], [-2.041, 1.001, 13.878], [-1.02, 8.01, 13.878], [-10.203, 5.006, 13.878], [-9.183, 2.002, 13.878], [-5.102, 0.0, 13.878], [-4.081, 7.008, 13.878], [-3.061, 4.005, 13.878], [-8.162, 9.011, 13.878], [-7.142, 6.007, 13.878], [-6.122, 3.004, 13.878], [-8.162, 4.005, 13.944], [-7.142, 1.001, 13.944], [-6.122, 8.01, 13.944], [-5.102, 5.006, 13.944], [-1.02, 3.004, 13.944], [-10.203, 0.0, 13.944], [-9.183, 7.008, 13.944], [-4.081, 2.002, 13.944], [-3.061, 9.011, 13.944], [-2.041, 6.007, 13.944], [-1.02, 3.004, 11.595], [-10.203, 0.0, 11.595], [-9.183, 7.008, 11.595], [-8.162, 4.005, 11.595], [-4.081, 2.002, 11.595], [-3.061, 9.011, 11.595], [-2.041, 6.007, 11.595], [-7.142, 1.001, 11.595], [-6.122, 8.01, 11.595], [-5.102, 5.006, 11.595], [-7.142, 6.007, 11.625], [-6.122, 3.004, 11.625], [-5.102, 0.0, 11.625], [-4.081, 7.008, 11.625], [0.0, 5.006, 11.625], [-9.183, 2.002, 11.625], [-8.162, 9.011, 11.625], [-3.061, 4.005, 11.625], [-2.041, 1.001, 11.625], [-1.02, 8.01, 11.625], [-10.203, 5.006, 9.369], [-9.183, 2.002, 9.369], [-8.162, 9.011, 9.369], [-7.142, 6.007, 9.369], [-3.061, 4.005, 9.369], [-2.041, 1.001, 9.369], [-1.02, 8.01, 9.369], [-6.122, 3.004, 9.369], [-5.102, 0.0, 9.369], [-4.081, 7.008, 9.369], [-6.122, 8.01, 9.328], [-5.102, 5.006, 9.328], [-4.081, 2.002, 9.328], [-3.061, 9.011, 9.328], [-9.183, 7.008, 9.328], [-8.162, 4.005, 9.328], [-7.142, 1.001, 9.328], [-2.041, 6.007, 9.328], [-1.02, 3.004, 9.328], [-10.203, 0.0, 9.328], [-9.183, 7.008, 7.198], [-8.162, 4.005, 7.198], [-7.142, 1.001, 7.198], [-6.122, 8.01, 7.198], [-2.041, 6.007, 7.198], [-1.02, 3.004, 7.198], [-10.203, 0.0, 7.198], [-5.102, 5.006, 7.198], [-4.081, 2.002, 7.198], [-3.061, 9.011, 7.198], [-5.102, 0.0, 7.0], [-4.081, 7.008, 7.0], [-3.061, 4.005, 7.0], [-2.041, 1.001, 7.0], [-8.162, 9.011, 7.0], [-7.142, 6.007, 7.0], [-6.122, 3.004, 7.0], [-1.02, 8.01, 7.0], [-10.203, 5.006, 7.0], [-9.183, 2.002, 7.0]]}, "structure_after_dft": {"cell_A": [[0.0, 10.012, 0.0], [-10.203, 0.0, 0.0], [0.0, 0.0, 31.591]], "symbols": ["Ti", "Ti", "S", "S", "S", "S", "S", "S", "Ti", "Ti", "S", "S", "S", "S", "S", "S", "Ti", "Ti", "S", "S", "S", "S", "S", "S", "Ti", "Ti", "S", "S", "S", "S", "S", "S", "Ti", "Ti", "S", "S", "S", "S", "S", "S", "Ti", "Ti", "S", "S", "S", "S", "S", "S", "Hf", "Hf", "Hf", "Hf", "Hf", "Hf", "Hf", "Hf", "Hf", "Hf", "N", "N", "N", "N", "N", "N", "N", "N", "N", "N", "Hf", "Hf", "Hf", "Hf", "Hf", "Hf", "Hf", "Hf", "Hf", "Hf", "N", "N", "N", "N", "N", "N", "N", "N", "N", "N", "Hf", "Hf", "Hf", "Hf", "Hf", "Hf", "Hf", "Hf", "Hf", "Hf", "N", "N", "N", "N", "N", "N", "N", "N", "N", "N", "Hf", "Hf", "Hf", "Hf", "Hf", "Hf", "Hf", "Hf", "Hf", "Hf", "N", "N", "N", "N", "N", "N", "N", "N", "N", "N", "Hf", "Hf", "Hf", "Hf", "Hf", "Hf", "Hf", "Hf", "Hf", "Hf", "N", "N", "N", "N", "N", "N", "N", "N", "N", "N"], "positions_A": [[-15.921, 5.64, 22.995], [-14.355, 8.113, 20.318], [-15.976, 6.839, 18.863], [-14.217, 6.646, 24.489], [-16.136, 9.275, 18.825], [-14.28, 9.625, 24.56], [-15.997, 8.115, 22.109], [-14.199, 5.755, 21.219], [-15.955, 10.583, 22.974], [-14.125, 13.501, 20.219], [-17.709, 11.974, 18.418], [-14.264, 11.66, 24.42], [-15.823, 14.643, 18.736], [-14.201, 14.617, 24.462], [-15.857, 13.179, 21.949], [-14.281, 10.486, 21.268], [-12.507, 5.654, 22.987], [-10.878, 8.124, 20.39], [-12.525, 7.096, 18.815], [-10.825, 6.645, 24.513], [-12.739, 9.222, 18.775], [-10.861, 9.622, 24.496], [-12.588, 8.135, 22.094], [-10.803, 5.693, 21.241], [-12.579, 10.575, 22.982], [-10.761, 13.259, 20.226], [-14.287, 11.923, 18.621], [-10.869, 11.659, 24.452], [-12.266, 14.453, 18.695], [-10.81, 14.616, 24.47], [-12.501, 13.151, 21.948], [-10.876, 10.601, 21.242], [-9.12, 5.652, 23.008], [-7.454, 8.109, 20.312], [-9.171, 7.051, 18.808], [-7.408, 6.632, 24.518], [-9.332, 9.212, 18.87], [-7.481, 9.631, 24.495], [-9.153, 8.143, 22.099], [-7.418, 5.687, 21.247], [-9.155, 10.625, 22.972], [-7.408, 13.3, 20.297], [-10.833, 11.707, 18.458], [-7.446, 11.669, 24.45], [-9.023, 14.495, 18.911], [-7.406, 14.604, 24.468], [-9.115, 13.149, 22.012], [-7.455, 10.625, 21.213], [-3.034, 9.007, 16.152], [-2.064, 6.001, 16.416], [-1.088, 3.054, 16.446], [-0.002, 0.08, 16.517], [-6.075, 8.008, 16.541], [-5.139, 4.992, 16.165], [-4.087, 1.992, 16.207], [-9.169, 7.008, 16.144], [-8.14, 3.884, 16.625], [-7.103, 0.972, 16.204], [-9.198, 2.029, 16.001], [-8.127, 9.007, 16.113], [-7.174, 5.975, 16.125], [-6.112, 3.023, 16.029], [-2.044, 0.989, 16.041], [-0.979, 8.04, 16.12], [-10.222, 4.998, 16.109], [-5.09, -0.017, 16.079], [-4.087, 7.013, 16.133], [-3.108, 4.004, 16.05], [-2.041, 1.001, 13.903], [-1.02, 8.01, 13.903], [-10.203, 5.006, 13.903], [-9.183, 2.002, 13.903], [-5.102, 0.0, 13.903], [-4.081, 7.008, 13.903], [-3.061, 4.005, 13.903], [-8.162, 9.011, 13.903], [-7.142, 6.007, 13.903], [-6.122, 3.004, 13.903], [-8.162, 4.005, 13.936], [-7.142, 1.001, 13.936], [-6.122, 8.01, 13.936], [-5.102, 5.006, 13.936], [-1.02, 3.004, 13.936], [-10.203, 0.0, 13.936], [-9.183, 7.008, 13.936], [-4.081, 2.002, 13.936], [-3.061, 9.011, 13.936], [-2.041, 6.007, 13.936], [-1.02, 3.004, 11.624], [-10.203, 0.0, 11.624], [-9.183, 7.008, 11.624], [-8.162, 4.005, 11.624], [-4.081, 2.002, 11.624], [-3.061, 9.011, 11.624], [-2.041, 6.007, 11.624], [-7.142, 1.001, 11.624], [-6.122, 8.01, 11.624], [-5.102, 5.006, 11.624], [-7.142, 6.007, 11.647], [-6.122, 3.004, 11.647], [-5.102, 0.0, 11.647], [-4.081, 7.008, 11.647], [0.0, 5.006, 11.647], [-9.183, 2.002, 11.647], [-8.162, 9.011, 11.647], [-3.061, 4.005, 11.647], [-2.041, 1.001, 11.647], [-1.02, 8.01, 11.647], [-10.203, 5.006, 9.39], [-9.183, 2.002, 9.39], [-8.162, 9.011, 9.39], [-7.142, 6.007, 9.39], [-3.061, 4.005, 9.39], [-2.041, 1.001, 9.39], [-1.02, 8.01, 9.39], [-6.122, 3.004, 9.39], [-5.102, 0.0, 9.39], [-4.081, 7.008, 9.39], [-6.122, 8.01, 9.362], [-5.102, 5.006, 9.362], [-4.081, 2.002, 9.362], [-3.061, 9.011, 9.362], [-9.183, 7.008, 9.362], [-8.162, 4.005, 9.362], [-7.142, 1.001, 9.362], [-2.041, 6.007, 9.362], [-1.02, 3.004, 9.362], [-10.203, 0.0, 9.362], [-9.183, 7.008, 7.226], [-8.162, 4.005, 7.226], [-7.142, 1.001, 7.226], [-6.122, 8.01, 7.226], [-2.041, 6.007, 7.226], [-1.02, 3.004, 7.226], [-10.203, 0.0, 7.226], [-5.102, 5.006, 7.226], [-4.081, 2.002, 7.226], [-3.061, 9.011, 7.226], [-5.102, 0.0, 7.046], [-4.081, 7.008, 7.046], [-3.061, 4.005, 7.046], [-2.041, 1.001, 7.046], [-8.162, 9.011, 7.046], [-7.142, 6.007, 7.046], [-6.122, 3.004, 7.046], [-1.02, 8.01, 7.046], [-10.203, 5.006, 7.046], [-9.183, 2.002, 7.046]]}}], "notes_on_the_results": {"notes": ["in the slab's own method the sheet's conduction edge lies at −0.27 eV from the Fermi level, so with 0.1 eV of smearing electrons enter that band and hold the Fermi level there; the electron barrier uses HSE06's edge with its spin–orbit shift, which lies at +0.37 eV from that one", "a bond in the sheet has changed by over 10%, so the barriers only say where the free sheet's edges would lie"]}, "run_times": ["starting structure from the learned potential PET-MAD, 2 runs (128 to 148 atoms): 146 to 184 s each on 16 vCPUs (AMD EPYC).", "r²SCAN+rVV10 relaxation in our DFT code, 2 runs (128 to 148 atoms): 1,256 to 1,640 s each on 60 vCPUs (Intel Xeon).", "r²SCAN+rVV10 single point in our DFT code, 2 runs (128 to 148 atoms): 247 to 298 s each on 60 vCPUs (AMD EPYC, Intel Xeon).", "r²SCAN+rVV10 single points on the whole and its two parts in our DFT code, 2 runs (128 to 148 atoms): 424 to 835 s each on 60 vCPUs (AMD EPYC, Intel Xeon)."]}